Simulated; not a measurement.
{"formula": "MnMo2F12", "space_group": "P-1", "property": "magnetic ground state among collinear orders", "method": {"name": "r²SCAN+U+rVV10 (U = 1.7 eV on Mn and 2.7 eV on Mo)", "program": "dft", "known_error": "On oxides and halides with a U in our tests, it told rightly whether a magnet has a net moment or is an antiferromagnet in 158 of 184, missed measured ordered moments by 0.3 μB on average, and gave an order to 10 of 11 that really have none. Its competing phases and elements may have used any of our builds. Put on one zero, their energies agreed within 0.13 meV per atom in nine of ten, but about one magnetic run in fifty ended in another state."}, "notes": ["The moments are spins alone, and a site's is that within a sphere whose radius is about 0.4 of its atom's shortest bond. That holds only a third to three quarters of a 4d or 5d ion's spin.", "A label such as F2 counts that element's sites, in the structure's order."], "caution": "Some of these results are doubtful; see the notes after them.", "structure": {"cell": {"a": 5.006, "b": 5.494, "c": 8.649, "alpha": 73.32, "beta": 88.65, "gamma": 62.78}, "sites": [["Mn", "1a", 0, 0, 0], ["Mo", "2i", 0.2644, 0.5194, 0.7266], ["F", "2i", -0.004, 0.2519, 0.1397], ["F", "2i", 0.0818, 0.2653, 0.7956], ["F", "2i", 0.0311, 0.2779, 0.4456], ["F", "2i", 0.4559, 0.7269, 0.3755], ["F", "2i", 0.4767, 0.7188, 0.7161], ["F", "2i", 0.4706, 0.736, 0.0685]], "relaxed_in": "r²SCAN+U+rVV10 (U = 1.7 eV on Mn and 2.7 eV on Mo)", "starting_structure": "a calculated one from the Open Quantum Materials Database"}, "values": {"magnetic_order": "antiferromagnetic", "kind_of_order_is_decided_in_this_method": false, "net_moment_μB_per_formula_unit": 0.0, "site_moments_μB": {"Mn": [4.22, -4.22], "Mo": [0.5, -0.5], "F2": [0.03, -0.03], "F4": [0.05, -0.05]}, "list_of_orders": [{"order": "the ground state's order (spins opposed in none of the Mn–Mo pairs at 3.77 Å, all at 3.81 Å, none at 3.86 Å and all of the Mo–Mo pairs at 4.54 Å)", "energy_meV_per_magnetic_atom": -2.1}, {"order": "spins opposed in none of the Mn–Mo pairs at 3.77 Å, all at 3.81 Å, none at 3.86 Å and none of the Mo–Mo pairs at 4.54 Å", "energy_meV_per_magnetic_atom": -1.8}, {"order": "spins opposed in none of the Mn–Mo pairs at 3.77 Å, all at 3.81 Å, all at 3.86 Å and all of the Mo–Mo pairs at 4.54 Å", "energy_meV_per_magnetic_atom": -1.6}, {"order": "Mn opposed to Mo (spins opposed in all of the Mn–Mo pairs at 3.77 Å, all at 3.81 Å, all at 3.86 Å and none of the Mo–Mo pairs at 4.54 Å)", "energy_meV_per_magnetic_atom": -0.7}, {"order": "parallel spins", "energy_meV_per_magnetic_atom": 0}]}, "ground_state": {"method": "r²SCAN+U+rVV10", "program": "dft", "energy_above_hull_meV_per_atom": 4}, "notes_on_the_results": {"notes": ["By their coarse meshes of k-points, the list's energies can be several meV off.", "The magnetic order is undecided, since the lowest states are too close to rank with confidence. One of them has a net moment of 3.0 μB per formula unit, and the values are for another. Spins are parallel out to 3.77 Å, and opposed in all of the Mn–Mo pairs at 3.82 Å and in none at 3.86 Å. The spins form alternating (012) layers, 3.7 Å apart. The pairs that F bridges at over 140° are Mn–F–Mo at 3.82 Å (141°), all opposed; and Mn–F–Mo at 3.86 Å (144°), all parallel.", "This is the lowest state found from 16 collinear starts. The list's distances and energies, per Mn or Mo atom, are from rougher runs with fewer k-points, on the structure relaxed from parallel spins. With the two compared states relaxed and with the full k-points, this state lies 2.4 meV per Mn or Mo atom below parallel spins. In the rougher runs, an opposed order at −1.6 meV per Mn or Mo atom has a gap in r²SCAN+U+rVV10 that is 0.33 eV wider than parallel spins'. The list leaves out further states, from −1.6 up.", "The electrons with a U may settle in several states, and this is the lowest that a search found in this cell.", "The gap in r²SCAN+U+rVV10 may be too narrow, but a U on Mo or W can also open a gap in a crystal that is really a metal."]}}